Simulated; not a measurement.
{"formula": "Ti4Cr2C3P3", "space_group": "C2/c", "property": "electric field gradients and quadrupole couplings", "method": {"name": "r²SCAN", "program": "dft", "known_error": "In our tests on 74 crystals, none a known magnet or with a U, 83 quadrupole couplings lay typically 10% from the measured ones, but small ones can be far off, and in four salts with nearly degenerate d orbitals Fe's Mössbauer splittings were mostly 1.6 to 3 times too large."}, "notes": ["The gradients are for atoms at rest. Vzz is the tensor's principal value of largest size. A coupling is the size of eQVzz/h, for the isotope's tabulated quadrupole moment Q (Stone, IAEA, INDC(NDS)-0833, 2021). A site's number counts its element's sites in the structure's order.", "The gradients are those of the magnetic state, whose order, uneven filling of the orbitals or slight distortion can give a site a gradient or an asymmetry that the structure's symmetry forbids. Where it makes a site's atoms differ, the largest is given. An NQR line leaves out the hyperfine field of that order, which would split it.", "The remaining notes are on the crystal's structure and ground state.", "r²SCAN puts the magnetic metals Cr, Fe and Co too low in energy beside many of their compounds, so one that has been made can seem unstable, most of all where that element is among its competing phases.", "r²SCAN can give a metal moments that are too large, or that the real one lacks, and can choose the wrong order."], "caution": "Some of these results are doubtful; see the notes after them.", "values": {"sites": {"Ti1": {"Vzz_1e21_V_per_m2": -1.05, "asymmetry": 0.66, "Vzz_axis": "at 55° to its shortest bond (to C)", "isotope": "49Ti", "quadrupole_coupling_size_MHz": 6.25, "highest_NQR_line_MHz": 1.28}, "Ti2": {"Vzz_1e21_V_per_m2": -1.04, "asymmetry": 0.58, "Vzz_axis": "at 55° to its shortest bond (to C)", "isotope": "49Ti", "quadrupole_coupling_size_MHz": 6.2, "highest_NQR_line_MHz": 1.28}, "Cr": {"Vzz_1e21_V_per_m2": -1.28, "asymmetry": 0.86, "isotope": "53Cr", "quadrupole_coupling_size_MHz": 4.64, "highest_NQR_line_MHz": 2.59}, "C1": {"Vzz_1e21_V_per_m2": 0.68, "asymmetry": 0.28}, "C2": {"Vzz_1e21_V_per_m2": 0.45, "asymmetry": 0.71}, "P1": {"Vzz_1e21_V_per_m2": 4.39, "asymmetry": 0.45}, "P2": {"Vzz_1e21_V_per_m2": 4.25, "asymmetry": 0.35}}}, "structure": {"cell": {"a": 9.421, "b": 5.437, "c": 11.641, "beta": 105.6}, "sites": [["Ti", "8f", 0.1178, 0.0819, 0.1033], ["Ti", "8f", 0.2148, 0.0839, 0.3967], ["Cr", "8f", 0.0534, 0.4157, 0.9074], ["C", "4c", 0.25, 0.25, 0], ["C", "8f", 0.0835, 0.2491, 0.5], ["P", "4e", 0, 0.8962, 0.25], ["P", "8f", 0.1567, 0.4265, 0.2497]], "relaxed_in": "r²SCAN", "starting_structure": "a calculated one from the Open Quantum Materials Database"}, "ground_state": {"method": "r²SCAN", "program": "dft", "energy_above_hull_meV_per_atom": 65, "magnetic_order": "antiferromagnetic"}, "notes_on_the_results": {"notes": ["At Cr, C1, C2, P1 and P2, a coarser mesh of k-points may change the gradient by up to a quarter, or by 0.04 × 10²¹ V/m² where it is small.", "Where the asymmetry is near 1, Vzz's sign and axis say little."]}, "run_times": {"this_property": ["r²SCAN single point with electric field gradients, 2 runs (24 atoms, spin-polarised): 4.5 min (324 k-points) and 7.3 min (720 k-points) on 16 vCPUs (Intel Xeon)."]}}